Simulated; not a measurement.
{"formula": "W5B21", "space_group": "P6_3/m", "property": "the elastic constants, and the bulk, shear and Young's moduli", "method": {"name": "small strains, starting from the crystal as relaxed in vdW-DF2", "program": "VASP 6.6.1", "run_in": "vdW-DF2", "as_run": ["VASP strained the relaxed crystal, in vdW-DF2."], "by_quantity": ["elastic constant C₁₁, elastic constant C₁₂, elastic constant C₁₃, elastic constant C₃₃, elastic constant C₄₄, elastic constant C₆₆: vdW-DF2; in the model cell's axes, which needn't be the real crystal's"], "in_general": "The cell is strained slightly along each independent direction, its atoms are relaxed, and the elastic constants are read from the stresses, in the ground state's own method and magnetic order. The moduli are Hill's means for a dense polycrystal at 0 K. They say how a perfect crystal gives at first, and nothing of when it yields or breaks. Our DFT code, VASP or ABINIT gives the forces and stresses, and our own scripts fit the constants to them. Outside our DFT code they also relax the atoms, and they correct VASP's stress for its cutoff.", "caveats": ["The compound usually called WB₄ is really about WB₄.₂, with triangles of B in place of a third of the W on one site, at random. This is an ordered model of it. Stoichiometric WB₄, made under high pressure, is calculated apart."]}, "notes": ["VASP strained the relaxed crystal, in vdW-DF2."], "structure": {"cell": {"a": 9.044, "c": 6.508}, "sites": [["W", "2a", 0, 0, 0.25], ["W", "2c", "1/3", "2/3", 0.25], ["W", "6h", 0.0002, 0.3365, 0.25], ["B", "6h", 0.5486, 0.3385, 0.25], ["B", "12i", 0.1109, 0.2225, 0.0012], ["B", "12i", 0.1108, 0.5537, -0.008], ["B", "12i", 0.2197, 0.4437, -0.0068]], "relaxed_in": "vdW-DF2", "starting_structure": "a guess, made by ordering the partly filled sites of the structure that Lech et al. measured in 2015"}, "values": {"bulk_modulus_in_GPa": 258, "shear_modulus_in_GPa": 223, "Young's_modulus_in_GPa": 519}, "notes_on_the_results": {"notes": ["Elastic constants in GPa (atoms relaxed under strains of about 2%, x along a and y in the plane of a and b): C₁₁ = 569, C₁₂ = 96.4, C₁₃ = 130, C₃₃ = 474, C₄₄ = 233.", "A polycrystal, by Hill's mean: bulk modulus 258 GPa, shear modulus 223 GPa, Young's modulus 519 GPa, Poisson's ratio 0.16."]}, "run_times": {"this_calculation": ["The learned potential PET-OMat, finite-difference Hessian to precondition DFT's relaxation, 4 runs (52 atoms): 15 to 31 s each on 4 vCPUs (AMD EPYC), summing to 92 s.", "VASP, vdW-DF2 relaxation in a fixed cell for the elastic constants, 4 runs (52 atoms, 324 k-points): from 25 min (5 steps) to 3.3 h (6 steps) on 32 vCPUs, summing to 6.8 h.", "Together these used 217 vCPU-hours."]}}